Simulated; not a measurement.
{"material": "amorphous Si₆₉Al₃₁ oxynitride with 17% N", "family": "silicate glasses and oxynitrides", "design": {"base": "Si", "second": "Al", "second_percent": 31, "third": null, "third_percent": 0, "fourth": null, "fourth_percent": 0, "nitrogen": 17}, "nominal_atomic_percent": {"Al": 11.48, "N": 10.7, "O": 52.26, "Si": 25.55}, "method": "One cell of this glass, which learned potentials quenched from the melt and DFT then relaxed. One cell's values scatter about the glass's. Springs kept the hot anions from pairing. So fast a quench leaves more disorder than a real glass has, and the composition may really crystallise or unmix. VASP then calculated the cells in r²SCAN+rVV10 at one k-point, without spin. A cell counts as relaxed if no force is over 0.15 eV/Å. A learned potential proposes how the ions follow a strain or a field, and directions in which it slides are pinned. That can leave one cell's modulus a fifth too high. The moduli are Voigt's averages, an upper bound. Neighbours are counted within 1.32 times the cation's usual distance to its three nearest anions, and their means are over the cations. The mean bond length averages each kind of bond's median. The formation energy is from the elements' crystals and molecules, whose runs had their own cutoff and k-meshes, with no correction. The electrons' responses are plain r²SCAN's. The spectrum is of independent electrons on a finer mesh, with the empty bands raised by HSE06's shift. Tauc's line is fitted where α is 30,000 to 200,000 per cm, and no gap is given where it ends well below the cells' lowest transitions. The index is at 633 nm, from ε∞ in a finite field, with that spectrum's dispersion.", "check_against_measurements": {"summary": "Against measurements on dense films and bulk glasses of oxides and oxynitrides, this method's mean error, and its root-mean-square error in a change, were: density 1% low and 5% (45 cases); Young's modulus 18% low and 21% (29 cases); index 1% high and 3% (34 cases); dielectric constant κ 3% low and 37% (76 cases); Tauc gap 13% low and 23% (31 cases, and 1 with no value). Over amorphous materials of all sorts, they were 1% high and 2% for 50 bond lengths, and 1% high and 13% for 53 coordination numbers. No formation energy or thermal conductivity was compared.", "properties": {"density": {"bar": "met", "least_change_taken_as_resolved": "12%"}, "Young's modulus": {"bar": "missed, with an error in a change of 21% (23% among films), against a bar of 11% and 64% for predicting no change", "least_change_taken_as_resolved": "26%"}, "refractive index": {"bar": "missed, with an error in a change of 4.1% among films, against a bar of 3.5% and 19% for predicting no change", "least_change_taken_as_resolved": "7%"}, "dielectric constant κ": {"bar": "missed, with an error in a change of 37% (45% among films), against a bar of 15% and 90% for predicting no change", "least_change_taken_as_resolved": "57%"}, "Tauc gap": {"bar": "missed, with an error in a change of 23%, against a bar of 9% and 39% for predicting no change", "least_change_taken_as_resolved": "26%"}, "mean bond length": {"bar": "missed, with an error in a change of 2.7% among films, against a bar of 2% and 22% for predicting no change", "least_change_taken_as_resolved": "4%"}, "mean coordination number": {"bar": "missed, with an error in a change of 13% (15% among films), against a bar of 10% and 69% for predicting no change", "least_change_taken_as_resolved": "17%"}}}, "atoms_in_the_cell": {"Al": 11, "N": 11, "O": 52, "Si": 26}, "density_g_per_cm3": 2.711, "youngs_modulus_gpa": 127.505, "mean_coordination": 4.081, "mean_bond_length_angstrom": 1.702, "formation_energy_ev_per_atom": -2.621, "static_dielectric_constant": 5.725, "refractive_index": 1.642, "tauc_gap_ev": 6.045, "bulk_modulus_gpa": 89.461, "shear_modulus_gpa": 50.499, "electronic_dielectric_constant": 2.656, "hse06_gap_between_levels_at_gamma_ev": 4.929, "failures": [], "structure_from_the_learned_potential": {"cubic_cell_side_angstrom": 10.74, "positions_angstrom": {"Al": [[5.867, 3.071, 2.0], [4.588, 5.915, 1.491], [2.404, 9.816, 4.92], [9.748, 3.572, 1.33], [7.751, 0.943, 1.594], [0.014, 2.688, 9.02], [4.296, 6.111, 9.0], [1.511, 9.829, 10.65], [5.13, 0.343, 3.924], [7.086, 6.037, 6.95], [7.938, 10.621, 9.269]], "N": [[4.738, 7.848, 9.296], [6.392, 1.398, 3.059], [5.107, 7.735, 1.254], [6.689, 3.926, 3.482], [8.788, 0.242, 0.031], [1.489, 1.779, 8.299], [10.562, 3.477, 5.847], [9.045, 2.87, 8.148], [4.234, 2.22, 9.707], [8.53, 10.262, 2.446], [8.909, 5.684, 7.191]], "O": [[1.181, 5.37, 4.086], [1.674, 2.175, 2.228], [3.031, 0.581, 3.979], [5.099, 10.356, 10.547], [1.636, 8.978, 3.644], [2.167, 3.415, 10.651], [8.105, 9.754, 5.036], [1.893, 0.733, 0.18], [6.205, 4.784, 1.156], [3.433, 0.438, 7.733], [6.75, 1.291, 9.008], [2.041, 4.905, 6.432], [2.637, 5.816, 8.754], [0.831, 7.001, 2.039], [6.85, 7.635, 7.447], [2.269, 3.031, 4.642], [0.369, 1.36, 4.185], [8.83, 8.2, 0.69], [1.464, 10.379, 6.281], [8.52, 2.158, 4.869], [7.274, 6.408, 10.078], [6.93, 5.964, 5.273], [6.866, 3.887, 9.505], [6.393, 1.852, 0.633], [1.129, 9.84, 8.922], [5.365, 5.358, 7.687], [9.912, 0.579, 6.257], [0.309, 4.401, 8.335], [5.201, 0.694, 5.64], [7.171, 8.954, 9.599], [9.403, 7.643, 8.997], [2.872, 8.885, 0.279], [4.833, 4.441, 5.286], [0.36, 4.437, 1.892], [4.213, 3.125, 1.535], [3.803, 3.103, 7.294], [6.493, 3.164, 7.067], [3.761, 9.251, 5.883], [4.286, 5.061, 10.467], [5.245, 6.331, 3.295], [9.711, 8.472, 6.517], [8.622, 2.475, 2.251], [7.238, 7.984, 3.22], [10.639, 2.506, 0.097], [0.235, 9.435, 1.279], [2.938, 5.51, 2.005], [0.611, 6.826, 7.459], [8.779, 4.595, 0.392], [5.079, 9.401, 3.421], [5.614, 9.911, 7.752], [8.254, 10.268, 7.68], [9.84, 8.308, 3.516]], "Si": [[7.296, 4.906, 10.703], [0.499, 8.4, 2.712], [4.438, 8.729, 0.031], [7.361, 2.802, 8.415], [3.771, 3.528, 0.053], [7.558, 2.519, 3.659], [1.893, 1.748, 3.747], [1.299, 4.21, 5.189], [5.965, 5.176, 4.309], [1.444, 2.154, 0.661], [5.478, 1.167, 10.206], [9.706, 4.184, 7.212], [3.2, 2.017, 8.323], [1.465, 5.523, 7.787], [9.289, 9.742, 1.051], [1.396, 5.533, 2.46], [5.067, 3.964, 6.798], [10.056, 1.877, 5.312], [9.781, 7.179, 7.483], [1.612, 0.107, 7.78], [8.392, 9.064, 3.595], [6.0, 8.516, 8.435], [8.21, 7.711, 10.052], [9.023, 9.944, 6.356], [4.56, 10.391, 6.652], [5.664, 8.017, 2.834]]}}, "structure_relaxed_by_dft": {"cubic_cell_side_angstrom": 10.723, "positions_angstrom": {"Al": [[5.851, 3.058, 2.009], [4.587, 5.903, 1.485], [2.423, 9.782, 4.898], [9.729, 3.555, 1.328], [7.725, 0.941, 1.601], [0.002, 2.67, 8.998], [4.291, 6.107, 8.988], [1.505, 9.806, 10.624], [5.114, 0.354, 3.912], [7.071, 6.036, 6.948], [7.914, 10.611, 9.262]], "N": [[4.721, 7.852, 9.271], [6.384, 1.397, 3.051], [5.111, 7.72, 1.247], [6.68, 3.923, 3.485], [8.766, 0.259, 0.039], [1.472, 1.764, 8.267], [10.557, 3.473, 5.829], [9.026, 2.863, 8.127], [4.22, 2.217, 9.697], [8.519, 10.251, 2.453], [8.888, 5.675, 7.189]], "O": [[1.195, 5.367, 4.076], [1.683, 2.166, 2.217], [3.045, 0.572, 3.958], [5.095, 10.341, 10.542], [1.654, 8.956, 3.617], [2.161, 3.415, 10.621], [8.083, 9.73, 5.042], [1.889, 0.727, 0.165], [6.19, 4.771, 1.167], [3.426, 0.434, 7.72], [6.732, 1.293, 8.99], [2.046, 4.908, 6.426], [2.633, 5.789, 8.769], [0.828, 6.985, 2.013], [6.846, 7.638, 7.434], [2.281, 3.02, 4.635], [0.375, 1.353, 4.17], [8.812, 8.191, 0.7], [1.475, 10.349, 6.248], [8.507, 2.152, 4.875], [7.25, 6.397, 10.067], [6.907, 5.962, 5.274], [6.843, 3.877, 9.487], [6.382, 1.859, 0.633], [1.12, 9.807, 8.897], [5.354, 5.365, 7.673], [9.915, 0.574, 6.249], [0.308, 4.385, 8.32], [5.184, 0.719, 5.629], [7.155, 8.946, 9.592], [9.383, 7.637, 8.988], [2.864, 8.868, 0.29], [4.808, 4.444, 5.272], [0.36, 4.416, 1.892], [4.198, 3.113, 1.54], [3.792, 3.106, 7.295], [6.476, 3.168, 7.047], [3.775, 9.229, 5.877], [4.296, 5.058, 10.451], [5.233, 6.324, 3.288], [9.702, 8.456, 6.508], [8.607, 2.472, 2.255], [7.228, 7.964, 3.221], [10.617, 2.5, 0.091], [0.237, 9.424, 1.276], [2.939, 5.486, 1.989], [0.612, 6.815, 7.46], [8.761, 4.577, 0.387], [5.071, 9.39, 3.418], [5.616, 9.915, 7.741], [8.257, 10.261, 7.682], [9.832, 8.296, 3.513]], "Si": [[7.276, 4.892, 10.69], [0.502, 8.384, 2.695], [4.43, 8.715, 0.032], [7.345, 2.798, 8.392], [3.767, 3.529, 0.056], [7.543, 2.514, 3.665], [1.9, 1.74, 3.735], [1.313, 4.205, 5.181], [5.953, 5.172, 4.303], [1.44, 2.149, 0.651], [5.466, 1.17, 10.194], [9.689, 4.179, 7.194], [3.18, 2.014, 8.316], [1.467, 5.512, 7.788], [9.271, 9.739, 1.052], [1.396, 5.52, 2.447], [5.049, 3.97, 6.785], [10.048, 1.876, 5.303], [9.765, 7.165, 7.476], [1.603, 0.097, 7.753], [8.379, 9.05, 3.596], [5.991, 8.514, 8.419], [8.191, 7.699, 10.045], [9.014, 9.927, 6.353], [4.558, 10.388, 6.642], [5.655, 8.0, 2.829]]}}, "run_times": ["melt and quench on the learned potential PET-MAD-S 1.6 (with VASP's single points, to correct its pressure), 6 runs (97 to 100 atoms): 5,486 to 7,008 s each on 4 vCPUs (AMD EPYC).", "r²SCAN+rVV10 relaxation in VASP, 6 runs (97 to 100 atoms): 243 to 354 s each on 16 vCPUs (AMD EPYC, Intel Xeon).", "r²SCAN response to a field in VASP, 4 runs (100 atoms): 485 to 1,209 s each on 16 vCPUs (AMD EPYC, Intel Xeon).", "r²SCAN+rVV10 force constants in VASP, 4 runs (100 atoms): 512 to 665 s each on 16 vCPUs (AMD EPYC).", "r²SCAN+rVV10 elastic constants in VASP, 6 runs (97 to 100 atoms): 526 to 1,082 s each on 16 vCPUs (AMD EPYC, Intel Xeon).", "HSE06 levels in VASP, 4 runs (100 atoms): 117 to 153 s each on 16 vCPUs (AMD EPYC).", "r²SCAN optical spectrum in VASP, 4 runs (100 atoms): 349 to 1,001 s each on 16 vCPUs (AMD EPYC, Intel Xeon).", "r²SCAN response to a field in VASP (again, by damped steps, as the Born charges had missed their sum rule) (100 atoms): 1,673 s on 16 vCPUs (AMD EPYC)."]}